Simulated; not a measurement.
{"formula": "Cs3AlGe2O7", "space_group": "C2/c", "property": "elastic stiffness", "method": {"name": "r²SCAN, from the stresses under strains of about 1% with the atoms relaxed, at 0 K", "program": "dft", "known_error": "In our tests of r²SCAN on semiconductors and insulators without moments, the bulk modulus was typically 6% from the measured one (167 crystals), and the shear modulus 4%, mostly too high (57)."}, "notes": ["The constants are the independent ones, in Voigt's notation, with x along a and y in the plane of a and b.", "The first three moduli are a polycrystal's, as Hill's means of Reuss's and Voigt's bounds, and they give the sound speeds and the Debye temperature. The hydrostatic bulk modulus is a single crystal's, in the limit of zero pressure. The minimum conductivity is Cahill's estimate of what vibrations alone would carry in the same solid fully disordered, at high temperature, and isn't the crystal's.", "An elastically stable crystal can still have unstable vibrations.", "The remaining notes are on the crystal's structure and ground state.", "The gap in r²SCAN is typically 20 to 30% too narrow, by our tests."], "values": {"bulk_modulus_GPa": 33.6, "shear_modulus_GPa": 13.8, "young_modulus_GPa": 36.4, "poisson_ratio": 0.32, "elastically_stable": true, "elastic_constants_GPa": {"C11": 53.8, "C12": 24.2, "C13": 26.0, "C22": 46.3, "C23": 14.8, "C33": 79.8, "C44": 9.6, "C55": 23.1, "C66": 7.2, "C15": 2.3, "C25": 4.8, "C35": -3.6, "C46": 1.2}, "density_g_per_cm3": 4.42, "hydrostatic_bulk_modulus_GPa": 32.7, "bulk_modulus_bounds_GPa": [32.7, 34.4], "shear_modulus_bounds_GPa": [12.0, 15.6], "universal_anisotropy_index": 1.6, "bulk_over_shear_modulus": 2.43, "young_moduli_along_x_y_z_GPa": [36.7, 34.6, 65.8], "linear_compressibilities_along_x_y_z_per_TPa": [8.58, 15.3, 6.77], "longitudinal_sound_speed_km_per_s": 3.43, "transverse_sound_speed_km_per_s": 1.77, "mean_sound_speed_km_per_s": 1.98, "debye_temperature_K": 218, "minimum_lattice_thermal_conductivity_W_per_m_K": 0.53}, "structure": {"cell": {"a": 9.684, "b": 17.272, "c": 7.657, "beta": 126.72}, "sites": [["Cs", "4e", 0, 0.0125, 0.25], ["Cs", "8f", 0.2112, 0.1956, 0.7307], ["Al", "4e", 0, 0.4415, 0.25], ["Ge", "8f", 0.1618, 0.4009, 0.7388], ["O", "4e", 0, 0.6444, 0.25], ["O", "8f", 0.1005, 0.3788, 0.476], ["O", "8f", 0.1403, 0.1361, 0.0607], ["O", "8f", 0.158, 0.4979, 0.2661]], "relaxed_in": "r²SCAN", "starting_structure": "a measured one from the Crystallography Open Database"}, "ground_state": {"method": "r²SCAN", "program": "dft", "energy_above_hull_meV_per_atom": 0, "magnetic_order": "none"}, "run_times": {"this_property": ["r²SCAN relaxation in a fixed cell for the elastic constants, 9 runs (26 atoms, 36 k-points): from 17 s (4 steps) to 35 s (6 steps) on 16 vCPUs (AMD EPYC), summing to 3.9 min."]}}